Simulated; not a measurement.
{"property": "capture of carriers at a defect's level", "host": "crystalline InGaZnO₄, with Ga and Zn ordered in rows", "formula": "InGaZnO4", "space_group": "P2/m", "defect": "Ga on a site of Zn next to an interstitial O", "symbol": "Ga_Zn–O_i", "level": "(+1/0)", "method": "Every value is calculated by DFT, and not measured, in our plane-wave PAW DFT code. Each is under its method's name: the screened hybrid HSE06; DD-r²SCAN, which is r²SCAN with a share of 1/ε∞ = 0.247 of unscreened exact exchange; the middle-range hybrid HISS; or plain r²SCAN, whose gap is too narrow. The cell has 168 sites, on r²SCAN's lattice, with one mean-value k-point and smooth cutoffs centred on 510 eV (HSE06 and HISS) and 540 eV (DD-r²SCAN and r²SCAN). Each charge's start came from a search of many sites, shapes and spins in r²SCAN and HSE06, on an earlier build. HSE06 relaxed those starts. To find two states that a downhill path joins, one charge's structure is then given the other charge and relaxed. Each method relaxed both states at those spins, and followed each along the line through the minima, with closed shells kept unpolarised. Lower electronic states were searched for at both minima's structures, and not at the other points. The points take a looser SCF tolerance than the default, which moved a test's energy by under 0.2 meV. Where the carrier leaves its orbital on the defect, the difference of the two curves is extended as a straight line. Levels have Kumagai and Oba's correction (Phys. Rev. B 89, 195205), and count from that method's own band edges. The ions beyond the cell are added, as a second vibration that a point charge displaces, to the relaxation energies, Huang–Rhys factors, light, barriers and cross-sections. Cross-sections follow Alkauskas, Yan and Van de Walle (Phys. Rev. B 90, 075202), on each method's anharmonic curves. All take HSE06's electron–phonon coupling with the bands within 26 meV of the edge, uncorrected for the cell's charge, and a point charge's Sommerfeld factor at HSE06's harmonic mean mass. That analysis is by our own code. There is no spin–orbit coupling, dispersion term, vibrational entropy or narrowing of the gap by vibrations.", "lab_check": {"result": "This kind missed most of the marks that were set before it was compared with measurements. Only its levels passed. The figures are HSE06's, mostly for Si, Ge and GaN, and no gate oxide or silicon nitride was checked.", "levels": "Passed in HSE06 and DD-r²SCAN, and missed in the other two. 55 of 57 were found, and missed by 0.13 eV on average (10% of the gap), and by up to 0.67. DD-r²SCAN's missed by 0.13, HISS's by 0.18 and r²SCAN's by 0.28. Differences within a host missed by 0.14 eV, which is 90% of their mean size, though those over 0.2 eV had the right sign in 93% of pairs. The only three in oxides (Ga₂O₃ and ZnO) were all about 0.4 eV too shallow (34 to 71% of their depth). HSE06's gaps of GaN and AlN are 8% too narrow, and the other hybrids' 5 to 16% too wide. Oxides' gaps may be further off.", "relaxation_energies": "Missed. 20 were too large by 0.17 eV on average (53% of the measured mean), as an offset and not a factor, and the other hybrids' were larger still. In GaN about 0.07 eV of that comes from how the measured ones are defined. Changes within a host were good to 28%, and those over 0.1 eV had the right sign in 96% of pairs. Ten phonon energies were 37% too low, largely as they leave out the ions beyond the cell.", "light": "Missed. All 16 energies were too low, by 0.45 eV on average (17%; DD-r²SCAN's missed by 12% and HISS's by 11%) and by up to 1.3 in ZnO, though changes over 0.2 eV within a host all had the right sign. Ten widths in GaN were within 11% on average, but their order was unreliable.", "cross_sections": "Missed badly. 30 of 44 got a value. The 16 that release under three times their relaxation energy were off by a median factor of 10, and by up to 10⁵. The other 14 were off by a median factor of about 6,000, and by up to 10¹⁰ or more, nearly all too low, as were all 7 at attractive centres.", "barriers": "Missed. The cross-sections' own had a value for only 11, which missed by 0.02 eV on average, or as much as their size. Of the 16 classical barriers on the curves, 8 were under 0.1 eV, and the rest were 0.12 to 2.3 eV. So a high barrier or a small cross-section here doesn't show that the real capture is slow."}, "known_error": "A random sample, of 69 levels of 25 defects, was repeated in HSE06 in a cell about twice as large, at one k-point. In gaps over 2 eV the levels moved by 0.3% of the gap on average, the relaxation energies by 1.5% of their mean and the barriers by 5% of theirs. In narrower gaps those were 1.3%, 7% and 27%, the last mostly in a few cases. Cross-sections typically moved under twofold, but at worst by over 10⁵ (in Ge). By the later, fuller set of those repeats, about one in nine distances between the minima, and one in seven Huang–Rhys factors, moved by 10% or more. Searching 26 crossings in all coordinates changed their barriers by about 20% of their mean, and lowered 5 by over 0.1 eV. In a small cell, VASP's HSE06 repeated 172 sums of the two relaxation energies to 0.3% of their mean in the wider gaps, and to 0.5% in the narrower. In one more it ended in another electronic state, and was 55% higher. A barrier that rests on an extended curve is rough. Searching 61 defects again, with three times the random moves, found a lower state at 7 of their 183 stable charges (4%).", "definitions": "Q is the mass-weighted distance along the straight line from the higher charge's minimum (x = 0) to the lower's (x = 1). A charge's relaxation energy is its energy at the other's structure above its own minimum. Its phonon energy is from the cell's curvature along Q about that minimum, and its Huang–Rhys factor counts the phonons in its relaxation. A barrier on the curves is the least classical energy at which the two states meet, with the carrier at its band's edge. Tunnelling or a crossing off the line can make a real activation energy far lower, and a repulsive centre's field adds to it. Marcus's is (released − λ)²/4λ, for the mean relaxation energy λ, where the two are within twofold. A capture is inverted if it releases more than the final charge's relaxation energy. Light's energies are vertical ones, between the level and that band's edge. They're given where they lie in the gap and both charges keep the carrier on the defect, and don't show that it glows. A width is at half height, for a Gaussian. It takes one vibration along the line for all those in the cell, and so is narrower than they would give wherever soft and stiff ones both take part. A cross-section is for direct capture by many phonons alone, into one final structure, and is the coefficient over √(3kT/m), with the density-of-states mass. It leaves out capture through excited or hydrogen-like states, other vibrations, Auger capture and light, so a real one can be far larger. The carrier is taken to be in its band, though many oxides trap holes by themselves. A host's atom between the sites, with an empty site beside it, has sometimes just swung aside by about 1 Å, with its bonds whole. A small v is a vacancy.", "notes_with_values_in_HSE06_unless_they_name_another_method": ["Some of these results are doubtful; see the notes after them."], "band_gap_eV": {"HSE06": 3.02, "DD-r²SCAN": 4.08, "HISS": 4.04, "r²SCAN": 1.79}, "level_above_valence_band_eV": {"HSE06": 2.18, "DD-r²SCAN": 2.58, "HISS": 2.84, "r²SCAN": 0.92}, "distance_between_the_minima_u½Å": {"HSE06": 6.03, "DD-r²SCAN": 5.97, "HISS": 6.04, "r²SCAN": 6.5}, "longest_move_of_an_atom_Å": {"HSE06": 0.88, "DD-r²SCAN": 0.85, "HISS": 0.84, "r²SCAN": 1.0}, "part_of_each_relaxation_energy_from_ions_beyond_the_cell_eV": 0.26, "states": [{"charge": 1, "net_spin_μB": 0, "structure_in_HSE06": "One Ga lies on a 5-fold site of Zn, with 5 O at 1.82 to 2.29 Å. One O lies 0.78 Å from a 4-fold site of O, with 1 O at 1.42 Å, 1 Ga at 1.86 Å and 1 Zn at 2.05 Å. Those two atoms are 2.42 Å apart. Of the host's other atoms, these have drawn apart: Ga–O from 1.89 to 2.78 Å.", "relaxation_is_a_rough_one_from_an_extended_curve_in": "r²SCAN", "relaxation_energy_eV": {"HSE06": 2.8, "DD-r²SCAN": 2.97, "HISS": 3.41, "r²SCAN": 1.71}, "phonon_energy_meV": {"HSE06": 34, "DD-r²SCAN": 34, "HISS": 36, "r²SCAN": 33}, "Huang_Rhys_factor": {"HSE06": 78.0, "DD-r²SCAN": 82.0, "HISS": 92.0, "r²SCAN": 48.0}}, {"charge": 0, "net_spin_μB": 1, "structure_in_HSE06": "One Ga lies on a 5-fold site of Zn, with 6 O at 1.88 to 2.33 Å. One O lies between the sites, with 2 Ga at 1.81 to 1.88 Å, 1 O at 2.09 Å and 1 Zn at 2.30 Å. Those two atoms are 1.88 Å apart. Of the host's other atoms, these have drawn apart: Ga–O from 1.89 to 3.08 Å.", "relaxation_is_a_rough_one_from_an_extended_curve_in": "HSE06, DD-r²SCAN, HISS and r²SCAN", "relaxation_energy_eV": {"HSE06": 4.17, "DD-r²SCAN": 4.62, "HISS": 4.94, "r²SCAN": 3.45}, "phonon_energy_meV": {"HSE06": 32, "DD-r²SCAN": 33, "HISS": 33, "r²SCAN": 31}, "Huang_Rhys_factor": {"HSE06": 130.0, "DD-r²SCAN": 140.0, "HISS": 150.0, "r²SCAN": 100.0}}], "electron_capture": {"reaction": "Ga_Zn–O_i(+1) + e⁻ → Ga_Zn–O_i(0)", "centre": "attractive", "energy_released_eV": {"HSE06": 0.84, "DD-r²SCAN": 1.5, "HISS": 1.2, "r²SCAN": 0.87}, "barrier_rests_on_an_extended_curve_in": "HSE06, DD-r²SCAN, HISS and r²SCAN", "Marcus's_barrier_eV": {"HSE06": 0.5, "DD-r²SCAN": 0.35, "HISS": 0.53}, "no_cross_section": "No usable electron–phonon coupling was obtained."}, "hole_capture": {"reaction": "Ga_Zn–O_i(0) + h⁺ → Ga_Zn–O_i(+1)", "centre": "neutral", "energy_released_eV": {"HSE06": 2.18, "DD-r²SCAN": 2.58, "HISS": 2.84, "r²SCAN": 0.92}, "barrier_on_the_curves_eV": {"DD-r²SCAN": 0.05, "HISS": 0.07}, "Marcus's_barrier_eV": {"HSE06": 0.12, "DD-r²SCAN": 0.1, "HISS": 0.11}, "no_cross_section": "No usable electron–phonon coupling was obtained."}, "agreement_between_methods": {"the_level_lies": {"in the gap's upper half": "HSE06, DD-r²SCAN, HISS and r²SCAN"}, "the_lower_barrier_on_the_curves_is": {"the hole's": "HSE06, DD-r²SCAN, HISS and r²SCAN"}, "the_electron's_capture_is": {"not inverted": "HSE06, DD-r²SCAN, HISS and r²SCAN"}, "the_hole's_capture_is": {"not inverted": "HSE06, DD-r²SCAN, HISS and r²SCAN"}, "range_of_λ_among_the_hybrids_as_percent_of_its_mean": 18}, "atoms_in_HSE06": {"orbital_that_takes_the_carrier": "By Löwdin's projections at x = 0.5 and one k-point, which can make like atoms differ, it has 42% on O1 (mostly p) and 42% on O2 (mostly p), and 2% on the half of the atoms that is furthest from the defect.", "bonds_and_near_distances_that_change_most_Å_from_+1_to_0": ["Zn2–O2 3.271 → 2.299", "O1–O2 1.423 → 2.086", "O1–Ga1 2.416 → 1.914", "Ga4–O3 2.435 → 2.281", "Ga3–O2 1.914 → 1.813", "Zn1–O9 1.939 → 2.034"], "columns": "atom | place at x = 0, in Å from the defect's middle | move to x = 1, in Å | moments at x = 0 and 1, in μB | Bader charges likewise", "nearest_atoms": ["Ga1 | 1.11 0.24 -0.40 | -0.14 0.00 0.07 | 0.00 0.01 | 2.02 2.05", "O1 | -1.11 -0.24 0.40 | 0.26 0.34 -0.18 | 0.00 0.37 | -0.70 -1.12", "O2 | -0.27 -1.05 -0.41 | 0.67 -0.48 0.31 | 0.00 0.51 | -0.75 -1.01", "O3 | 2.64 -0.71 -0.10 | 0.04 0.14 0.09 | 0.00 0.01 | -1.34 -1.34", "O4 | 0.97 2.05 -0.09 | 0.05 0.06 0.04 | 0.00 0.00 | -1.34 -1.35", "Ga2 | -2.68 0.34 -0.42 | 0.12 -0.01 0.06 | 0.00 0.01 | 1.97 1.97", "O5 | 0.93 0.22 -2.29 | -0.06 -0.01 0.05 | 0.00 0.00 | -1.32 -1.32", "Zn1 | -0.83 -0.74 2.36 | 0.06 0.03 -0.18 | 0.00 0.00 | 1.37 1.38", "O6 | 1.03 0.22 1.89 | 0.03 0.06 0.11 | 0.00 0.00 | -1.33 -1.34", "O7 | -2.58 0.21 2.26 | 0.03 -0.03 -0.13 | 0.00 0.01 | -1.33 -1.34", "Ga3 | -0.73 -2.90 -0.30 | 0.01 -0.04 0.02 | 0.00 0.01 | 2.00 1.99", "O8 | -2.57 2.13 -0.04 | -0.01 0.04 -0.01 | 0.00 0.01 | -1.33 -1.34", "Ga4 | 2.59 -0.75 2.33 | 0.03 0.04 -0.07 | 0.00 0.00 | 1.98 1.99", "Zn2 | 2.56 -2.70 -0.34 | -0.12 0.10 0.07 | 0.00 0.02 | 1.37 1.40", "O9 | -0.69 -0.74 4.30 | -0.01 0.01 -0.09 | 0.00 0.00 | -1.30 -1.30", "O10 | 0.90 -3.76 -0.07 | -0.02 -0.15 0.05 | 0.00 0.03 | -1.34 -1.33"]}, "curves_in_HSE06": {"columns": "x | Q in u½Å | the cell's energy in eV above its own minimum, of Ga_Zn–O_i(+1) | of Ga_Zn–O_i(0). Brackets mark a point that the curve leaves out, as one charge's electrons are changing their state there or before it, and a dash one that wasn't obtained.", "points": ["-0.75 | -4.51 | 2.519 | (3.901)", "-0.52 | -3.13 | 1.357 | (2.749)", "-0.33 | -2.00 | 0.589 | (1.988)", "-0.17 | -1.01 | 0.152 | (1.555)", "0.00 | 0.00 | 0.000 | (1.406)", "0.12 | 0.75 | 0.080 | (1.483)", "0.25 | 1.51 | 0.303 | (1.687)", "0.38 | 2.26 | 0.634 | (1.650)", "0.50 | 3.01 | 1.033 | 1.087", "0.62 | 3.77 | 1.457 | 0.607", "0.75 | 4.52 | 1.867 | 0.269", "0.88 | 5.27 | 2.231 | 0.067", "1.00 | 6.03 | 2.536 | 0.000", "1.18 | 7.11 | 2.929 | 0.146", "1.36 | 8.21 | (3.443) | 0.627", "1.53 | 9.21 | (4.256) | 1.470", "1.67 | 10.05 | (5.455) | 2.707"]}, "host_crystal": {"primitive_cell_Å": ["6.6346 0.0248 0.0275", "-1.6479 2.8543 0.0000", "1.6985 0.9806 8.6074"], "supercell_matrix": [[-2, -3, 1], [0, 3, -1], [-1, -3, -1]], "nearest_image_Å": 13.2, "means_over_directions_in_r²SCAN": {"optical_permittivity": 4.05, "static_permittivity": 11.9, "mean_longitudinal_optical_phonon_meV": 70}, "masses_of_one_band_and_valley_in_HSE06": {"electron": {"density_of_states": 0.25, "harmonic_mean": 0.25}, "hole": {"density_of_states": 2.1, "harmonic_mean": 1.7}}}, "notes_on_the_results": {"notes_with_values_in_HSE06_unless_they_name_another_method": ["This Ga_Zn–O_i(+1) lies 0.26 eV above the lowest that was found at that charge, and so is metastable. The level between the two charges' lowest states is at 2.44 eV from the valence band's edge.", "At the other charge's structure Ga_Zn–O_i(+1) has a lower electronic state than the one whose values are given: by 0.23 eV in HSE06 (net spin 2 μB), 0.43 eV in DD-r²SCAN (net spin 2 μB) and 0.48 eV in HISS (net spin 0 μB).", "Ga_Zn–O_i(0) is never the lowest charge (a negative U), by at least 0.37 eV: +1 and -1 are equal at 2.08 eV from the valence band's edge.", "In the search for starts this pair at +1 lay above its separated parts at every Fermi level, so there it isn't bound, and would last only while they can't move.", "In HSE06, DD-r²SCAN, HISS and r²SCAN an atom moves by over 0.6 Å, so one straight vibration describes the change only roughly."]}, "run_times": ["HSE06 relaxation and search for lower electronic states in our DFT code, 4 runs (169 atoms): 25 to 40 s each on one H100.", "HSE06 in our DFT code: both charges' relaxations, the points of both curves, and the searches for lower electronic states (169 atoms): 331 s on one H100.", "HSE06 relaxation of the perfect supercell, and band edges in the primitive cell, in our DFT code (168 atoms): 20 s on one H200.", "DD-r²SCAN in our DFT code: both charges' relaxations, the points of both curves, and the searches for lower electronic states (169 atoms): 497 s on one H100.", "DD-r²SCAN relaxation of the perfect supercell, and band edges in the primitive cell, in our DFT code (168 atoms): 27 s on one H200.", "HISS in our DFT code: both charges' relaxations, the points of both curves, and the searches for lower electronic states (169 atoms): 484 s on one H100.", "HISS relaxation of the perfect supercell, and band edges in the primitive cell, in our DFT code (168 atoms): 41 s on one H200.", "r²SCAN in our DFT code: both charges' relaxations, the points of both curves, and the searches for lower electronic states (169 atoms): 1,659 s on 32 vCPUs (AMD EPYC 9755).", "r²SCAN relaxation of the perfect supercell, and band edges in the primitive cell, in our DFT code (168 atoms): 18 s on 32 vCPUs (AMD EPYC)."]}